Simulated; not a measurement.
{"formula": "ZnS2O6·6H2O", "space_group": "P-1", "property": "refractive index and optical absorption", "method": {"name": "r²SCAN+rVV10 by independent particles, moved to HSE06's gap, without excitons, local fields, phonons or spin–orbit coupling", "program": "dft", "known_error": "In our tests on three crystals of molecules or rare-gas atoms the refractive index was 6 to 9% too high, partly because their relaxed cells are denser than the measured ones."}, "notes": ["The onsets rest on HSE06's gap, which is too narrow in such crystals, and leave out excitons, which lower a real edge and so take back much of that error, or reverse it. In our two tests, that gap lay 0.3 and 0.4 eV above the measured edge of absorption.", "Coordinates of k are in the reciprocal axes of the conventional cell.", "The remaining notes are on the crystal's structure and ground state.", "In a crystal of molecules, the gap in r²SCAN+rVV10 was typically 35 to 45% narrower than by G₀W₀ in our tests."], "values": {"refractive_index_at_long_wavelengths": 1.51, "electronic_permittivity": 2.28, "refractive_index_at_589_nm": 1.52, "refractive_index_at_589_nm_by_polarisation": {"at 37° from c": 1.51, "at 37° from b": 1.52, "at 53° from b": 1.54}, "birefringence_at_long_wavelengths": 0.028, "birefringence_at_589_nm": 0.026, "abbe_number": 65, "onset_of_direct_absorption_at_1_per_μm_eV": 7.36, "onset_above_band_gap_eV": 0.16, "onset_of_direct_absorption_at_10_per_μm_eV": 7.5, "direct_absorption_at_589_nm_per_μm": 0, "efficiency_of_an_ideal_solar_cell_0.5_μm_thick_by_direct_absorption_percent": 0.0}, "structure": {"cell": {"a": 6.299, "b": 6.761, "c": 6.663, "alpha": 101.69, "beta": 94.69, "gamma": 95.03}, "sites": [["Zn", "1a", 0, 0, 0], ["H", "2i", 0.193, 0.0797, 0.3963], ["H", "2i", 0.075, 0.4121, 0.1733], ["H", "2i", 0.1709, 0.6652, 0.8416], ["H", "2i", 0.1919, 0.8467, 0.301], ["H", "2i", 0.2977, 0.1402, 0.8044], ["H", "2i", 0.4017, 0.1561, 0.0277], ["S", "2i", 0.4943, 0.4539, 0.6453], ["O", "2i", 0.0354, 0.6956, 0.8952], ["O", "2i", 0.1229, 0.9679, 0.2899], ["O", "2i", 0.292, 0.6022, 0.3065], ["O", "2i", 0.3031, 0.0696, 0.9183], ["O", "2i", 0.3248, 0.285, 0.6048], ["O", "2i", 0.4421, 0.6334, 0.7871]], "relaxed_in": "r²SCAN+rVV10", "starting_structure": "a measured one from the Crystallography Open Database"}, "ground_state": {"method": "r²SCAN+rVV10", "program": "dft", "energy_above_hull_meV_per_atom": 34, "magnetic_order": "none"}, "notes_on_the_results": {"notes": ["Every transition is moved up by 1.27 eV, which makes the least direct gap 7.32 eV, as in HSE06. The band gap in HSE06 is 7.19 eV, and without phonons nothing is absorbed between the two.", "The transition across r²SCAN+rVV10's least direct gap, at a point near k = (0.04, 0.17, −0.23), is weak: its Kane energy 2|p|²/m is 0.07 eV, as a mean over polarisations. The first transition at that point whose mean Kane energy is 1 eV or more lies 0.16 eV higher.", "Some polarisation reaches 1 per μm at 7.33 eV, and at 7.66 eV all of them do, a spread of 0.32 eV. The first polarisation lies at 18° from c and the last at 42° from b, 89° apart.", "Up to 14 eV, the mean ε₂, smoothed by 0.1 eV, has 5 peaks, of which the lowest in energy and the most prominent are 1.7 at 7.9 eV, 2.0 at 9.4 eV, 2.3 at 10.2 eV and 1.7 at 12.9 eV."]}, "run_times": {"this_property": ["HSE06 single point with band energies (27 atoms, 3×3×3 k-mesh, bands at 10 k-points): 24 s on 16 vCPUs (Intel Xeon).", "r²SCAN+rVV10 single point with independent-particle optics (27 atoms, 64 k-points, 125 bands, k·p interpolation between the k-points): 37 s on 16 vCPUs (Intel Xeon).", "r²SCAN+rVV10 single point with independent-particle optics (27 atoms, 64 k-points, 1 k-point for the optics, 49 empty bands): 22 s on 16 vCPUs (Intel Xeon).", "Together these used 22 vCPU-minutes."]}}